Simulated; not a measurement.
{"fragment": "NiO(iPr-dad)", "formula": "NiC8H16N2O", "abbreviations": {"iPr-dad": "1,4-diisopropyl-1,4-diazabutadiene, C8H16N2"}, "face": "Ni(111)", "about": "Part of a network of reactions for the thermal atomic layer deposition of Ni on itself. The slab was cut from the crystal at rev-vdW-DF2's lattice (a = 3.497 Å), and is 6.1 Å thick, with its lowest 50% of atoms held. It's a magnet in rev-vdW-DF2, with up to 0.7 μB on an atom, and the learned potentials that proposed its structures take no spin. In rev-vdW-DF2's tests of this slab with Cl, CO and an adatom, a finer k-mesh than the energies' moved an energy of adsorption by up to 0.01 eV (0.8%), a wider cell (where the site was the same) by 0.007 eV (0.4%), and more held layers by 0.01 eV (0.6%), where the percentages are of those energies' mean size. r²SCAN+rVV10 makes the clean slab a stronger magnet than rev-vdW-DF2 does (0.81 μB an atom against 0.65), and can stand apart on it: counted from CH₄ and H₂, it puts a C atom 0.48 eV higher, against at most 0.13 on the pure metals without spin.", "method": "Plane-wave PAW DFT. rev-vdW-DF2 made the structures and vibrations, from starts that learned potentials proposed, and r²SCAN+rVV10, optB88-vdW and RPBE are single points on those structures. optB88-vdW is close kin to rev-vdW-DF2, so their agreement shows little, and RPBE has no dispersion, so it binds large fragments too weakly. A star marks what is adsorbed. Each fragment is alone in its cell on a clean face, where a film that grows is crowded and rough. Energies are electronic, with no zero-point energy unless they say so. The slab is Ni100, with its lowest 50 atoms held, in a cell of 1.32 nm² by 25 Å, with a dipole correction. Its k-mesh is 2×2 shifted for structures and 2×2 shifted for energies, which are extrapolated from a Gaussian smearing of 0.2 eV. Each energy had a search for lower electronic states. rev-vdW-DF2's also tested for a magnet, and the other methods have spin only where it found one. Free molecules and solids were relaxed in rev-vdW-DF2 too, in cells and meshes of their own, and each method has one cutoff for them and the slab. Atoms count as bonded within 1.22 times the sum of their covalent radii plus 0.1 Å, and hollows of different stacking aren't told apart. Wavenumbers are with the slab held still, so by the reduced mass the stretch of a bond to one of its atoms is too low, by up to about half where that atom is much the lighter.", "search": "The learned potential PET-MAD relaxed 112 starts, which were made by docking it at random sites. It then tried 96 changes to the lowest. Another learned potential relaxed 144 more starts. DFT relaxed 4 of the proposed structures.", "known_errors": ["Against 9 binding energies of H, O and small molecules on Ru, Rh and Ir, derived from measurements, the mean absolute error was 0.33 eV (29% of the mean size) in rev-vdW-DF2, 0.49 (43%) in r²SCAN+rVV10, 0.33 (29%) in optB88-vdW and 0.29 (25%) in RPBE. In rev-vdW-DF2, all of them were too strong. RPBE's error is mostly that of NH₃ and two alkanes, which it binds too weakly or not at all. In rev-vdW-DF2, 7 differences between them of over 0.2 eV (0.61 on average) were 25% off, and 100% had the right sign. So rev-vdW-DF2 missed our pass mark (0.2 eV and 25%, with differences under 50% off and 85% right in sign). Trends between faces are barely tested. No measured case had a halogen, a precursor or a large ligand, or was on Mo or a compound.", "In all 26 whole reactions that were checked against tabulated enthalpies (of metal halides, carbonyls and RuO₄), all four methods put the way from the gaseous precursor to the film too far uphill, by a mean 1.6 to 1.9 eV a molecule (47% to 57% of the mean size). Their spread doesn't show this error, and how it's shared among the steps is unknown.", "A random 75 early fragments were searched again, about three times as hard and from another seed. In rev-vdW-DF2 that found a state over 0.1 eV lower (3% of a mean formation energy) in 6 of them, by at most 0.8 eV. The larger ones among them had had about 50 to 65 starts on PET-MAD, where later ones have 112."], "first_starts_that_became_something_else_on_PET-MAD": {"NiO(CH3CH(CH3)NCCNCH(CH3)CH3)* + 2 H*": 4, "Ni(iPr-dad)* + O*": 2, "NiO(CH3CH(CH3)NCHCNCH(CH3)CH3)* + H*": 1}, "formation_energy_eV": {"reaction": "Ni(solid) + 8 CH4(g) + 2 NH3(g) + H2O(g) → NiO(iPr-dad)* + 12 H2(g)", "rev-vdW-DF2": 6.08, "r²SCAN+rVV10": 6.64, "optB88-vdW": 5.78, "RPBE": 10.27, "range": "4.49 eV, 62% of their mean size (0.86 eV without RPBE)", "signs": "agree"}, "in_rev-vdW-DF2": {"bonded": "Ni to 3 Ni; N to 1 Ni; C to 1 Ni; O to 3 Ni", "bonds_to_the_slab_Å": {"Ni1–Ni(s)": [2.33, 2.4, 2.66], "N12–Ni(s)": [1.91], "C13–Ni(s)": [2.01], "O28–Ni(s)": [1.88, 1.9, 2.0]}, "own_bonds_Å": {"C2–C6": 1.52, "C6–C8": 1.53, "Ni1–N12": 1.91, "C6–N12": 1.5, "N12–C13": 1.45, "C13–C15": 1.45, "Ni1–N17": 1.91, "C15–N17": 1.32, "N17–C18": 1.47, "C18–C20": 1.52, "C18–C24": 1.52, "Ni1–O28": 1.91}, "bader_charge_e": -0.73, "bader_charges_e": {"Ni1": 0.68, "C2": 0.01, "C6": 0.31, "C8": 0.01, "N12": -0.93, "C13": 0.18, "C15": 0.53, "N17": -1.09, "C18": 0.33, "C20": 0.01, "C24": 0.02, "O28": -0.96}, "work_function_eV": {"clean": 5.34, "with_it": 4.17}, "d_band_centre_of_the_bonded_atoms_when_clean_eV": -1.46, "moment_of_the_cell_μB": {"clean": 64.57, "with_it": 63.19}, "largest_move_of_a_slab_atom_Å": 0.21, "wavenumbers_cm-1": "54 65 68 79 91 103 117 139 171 197 210 228 229 242 256 262 286 299 319 335 379 393 404 417 424 462 478 538 566 596 710 780 821 851 864 892 901 905 925 935 961 1003 1057 1082 1089 1118 1129 1145 1158 1247 1265 1276 1289 1298 1319 1341 1348 1356 1367 1400 1416 1422 1426 1434 1435 1443 1457 1483 2598 2866 2875 2886 2933 2939 2951 2969 2974 2999 3000 3005 3006 3014 3021 3050", "poses_and_their_eV_above_it_on_the_structures_mesh": [["Ni to 3 Ni; N to 1 Ni; C to 1 Ni; O to 3 Ni", 0.0], ["Ni to 3 Ni; C to 1 Ni; N to 1 Ni; O to 3 Ni", 0.0], ["Ni to 3 Ni; N to 1 Ni; C to 1 Ni; O to 3 Ni", 0.04], ["Ni to 3 Ni; N to 1 Ni; C to 1 Ni (×2); N to 2 Ni; O to 3 Ni", 0.31]], "structure_Å": "Ni1 0.00 0.00 1.91; C2 -2.65 -0.39 3.31; H3 -3.27 -0.57 4.20; H4 -1.75 -1.03 3.39; H5 -3.22 -0.72 2.42; C6 -2.29 1.08 3.20; H7 -1.71 1.37 4.09; C8 -3.55 1.95 3.15; H9 -4.22 1.61 2.34; H10 -3.33 3.01 2.99; H11 -4.10 1.85 4.10; N12 -1.36 1.32 2.05; C13 -0.70 2.61 2.10; H14 -1.28 3.43 2.54; C15 0.66 2.47 2.61; H16 1.25 3.36 2.84; N17 1.11 1.26 2.81; C18 2.52 0.99 3.14; H19 3.01 0.79 2.15; C20 3.25 2.17 3.78; H21 2.75 2.49 4.71; H22 4.27 1.86 4.02; H23 3.33 3.03 3.10; C24 2.62 -0.28 3.97; H25 2.10 -1.11 3.47; H26 2.16 -0.13 4.97; H27 3.67 -0.56 4.11; O28 0.72 -1.65 1.29; Ni(s) 0.79 1.05 -0.10; Ni(s) -0.58 -1.19 -0.02; Ni(s) -1.76 1.03 0.21; Ni(s) -0.49 3.16 0.17; Ni(s) 2.03 -1.11 0.05; Ni(s) 0.75 -3.28 0.12"}, "doubts": ["Some of these results are doubtful; see the notes after them."], "notes_on_the_results": {"doubts": ["It changes the cell's moment by -1.4 μB in rev-vdW-DF2, but by +0.8 in r²SCAN+rVV10, so their magnetic states may differ."]}, "run_times": ["a search for a fragment's poses with the learned potential PET-MAD (128 atoms): 999 s on 16 vCPUs (Intel Xeon).", "relaxations with a learned potential, and not DFT (128 atoms): 35 s on one shared H100.", "rev-vdW-DF2 relaxation of a slab, 5 runs (100 to 128 atoms): 535 to 1,826 s each on 16 vCPUs (AMD EPYC, Intel Xeon).", "rev-vdW-DF2 single point on a slab, with a search for lower electronic states, 3 runs (100 to 128 atoms): 339 to 577 s each on 16 vCPUs (AMD EPYC, Intel Xeon).", "r²SCAN+rVV10 single point on a slab, with a search for lower electronic states, 2 runs (100 to 128 atoms): 732 to 3,677 s each on 16 vCPUs (Intel Xeon).", "optB88-vdW single point on a slab, with a search for lower electronic states, 2 runs (100 to 128 atoms): 526 to 546 s each on 16 vCPUs (Intel Xeon).", "RPBE single point on a slab, with a search for lower electronic states, 2 runs (100 to 128 atoms): 389 to 418 s each on 16 vCPUs (AMD EPYC, Intel Xeon).", "rev-vdW-DF2 force constants of an adsorbate by finite differences in the DFT code, 5 runs (128 atoms): 1,926 to 6,472 s each on 16 vCPUs (AMD EPYC, Intel Xeon)."]}